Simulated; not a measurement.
{"formula": "Li2CuRuF8", "space_group": "Cmmm", "property": "altermagnetism and spin splitting", "method": {"name": "r²SCAN+U (U = 3 eV on Cu)", "program": "dft", "known_error": "Its classing of a given order agreed with a second analysis for all 137 antiferromagnets in our tests, so it is as sure as the calculated order and structure."}, "notes": ["These values belong to the calculated collinear order, which may well not be the real one, and another order would have others.", "The remaining notes are on the crystal's structure and ground state.", "r²SCAN+U can choose the wrong magnetic order, or give one to a crystal that really has none.", "Where Cu is beyond divalent, the gap and the moments can be false: r²SCAN with a U gave both to LaCuO₃, whose films are paramagnetic metals (Wang et al., arXiv:2504.07369, 2025)."], "caution": "The crystal's structure or ground state is in some doubt; see the notes after the results.", "values": {"is_altermagnet": false, "largest_spin_moment_within_a_sphere_μB": 1.16}, "structure": {"cell": {"a": 6.335, "b": 6.544, "c": 6.39}, "sites": [["Li", "4k", 0, 0, 0.2223], ["Cu", "2b", 0.5, 0, 0], ["Ru", "2c", 0.5, 0, 0.5], ["F", "4g", 0.2074, 0, 0], ["F", "4h", 0.2042, 0, 0.5], ["F", "8n", 0, 0.3045, 0.2699]], "relaxed_in": "r²SCAN+U (U = 3 eV on Cu)", "starting_structure": "a calculated one from the Alexandria database"}, "ground_state": {"method": "r²SCAN+U", "program": "dft", "energy_above_hull_meV_per_atom": 19, "magnetic_order": "antiferromagnetic", "kind_of_order_is_decided_in_this_method": false}, "notes_on_the_results": {"notes": ["In the calculated order, spins are parallel out to 3.19 Å, and opposed in half of the Cu–Cu pairs at 4.55 Å and in half of the Ru–Ru pairs at 4.55 Å. The real crystal's pattern can be another.", "It isn't an altermagnet, since a translation takes one spin's atoms to the other's, which makes the two spins' bands the same at every k-point. None of the orders that were searched is one.", "The remaining notes are on the crystal's structure and ground state.", "The magnetic order is undecided, since the lowest states are too close to rank with confidence.", "The gap depends on the order: in r²SCAN+U and on the same k-points, another state, with a net moment of 3.0 μB per formula unit, has a gap that is 0.05 eV narrower.", "The crystal has moments on Ru, which has no U, and in our tests on such compounds the gap in r²SCAN+U was typically a third of HSE06's.", "The ground state leaves out spin–orbit coupling, which is strong on Ru, and can change or remove the moments, and with them the order and any gap."]}}